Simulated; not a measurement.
{"fragment": "SiHI2", "formula": "SiHI2", "covered_by": "Si*, 16 in the cell, or 13.7 a nm²", "face": "CoSi(100)", "about": "Part of a network of reactions for the thermal atomic layer deposition of CoSi on itself. The slab was cut from the crystal at rev-vdW-DF2's lattice (a = 4.419 Å), and is 7.5 Å thick, with its lowest 50% of atoms held and Co and Si outermost. In rev-vdW-DF2 it had the lowest surface energy, by only 1 to 3%, of 29 endings of 6 low-index faces that aren't polar, each in its smallest cell, at chemical potentials midway between those of the film's equilibria with its two neighbouring solids. In rev-vdW-DF2's tests of this slab with Cl, CO and an adatom, a finer k-mesh than the energies' moved an energy of adsorption by up to 0.008 eV (0.5%), a wider cell (where the site was the same) by 0.005 eV (0.3%), and more held layers by 0.01 eV (0.7%), where the percentages are of those energies' mean size. The clean slab has no moment in rev-vdW-DF2, but r²SCAN+rVV10 has a magnetic state that is 20 meV an atom lower, which isn't used.", "method": "Plane-wave PAW DFT in our DFT code. rev-vdW-DF2 made the structures and vibrations, from starts that learned potentials proposed, and r²SCAN+rVV10, optB88-vdW and RPBE are single points on those structures. optB88-vdW is close kin to rev-vdW-DF2, so their agreement shows little. RPBE has no dispersion, so it binds large fragments too weakly, to the slab and to each other. A star marks what is adsorbed. Energies are electronic, with no zero-point energy unless they say so. PET-MAD ran with D3 dispersion. The slab is Co48Si48, with its lowest 48 atoms held, in a cell of 1.17 nm² by 27.5 Å, with a dipole correction. Its k-mesh is 2×2 shifted for structures and 3×3 for energies, which are extrapolated from a Gaussian smearing of 0.2 eV. Each energy had a search for lower electronic states. rev-vdW-DF2's also tested for a magnet, and the other methods have spin only where it found one. In a bond or a structure the slab's atoms are marked (s) and the layer's (l), and z is from the slab's highest atom under the layer alone. Atoms count as bonded within 1.22 times the sum of their covalent radii plus 0.1 Å, and hollows of different stacking aren't told apart. Wavenumbers are with the slab held still, so by the reduced mass the stretch of a bond to one of its atoms is too low, by up to about half where that atom is much the lighter. The layer is held still too, so the stretch of a heavy atom's bond to one of its light atoms can be several times too low. The layer serves as the surface. Its atoms stay near their places in the lowest arrangement found in which all touch the slab, and none of the slab's moves by over about 1.8 Å. Each energy is taken against that layer alone. Whatever the equation names is added to the whole layer. Whether such a layer would form, or last at a process's temperature, isn't tested here.", "the_layer_alone_in_rev-vdW-DF2": {"copies_by_their_bonds": {"Si to 1 Co and 1 Si": 6, "Si to 2 Co and 1 Si": 3, "Si to 1 Co": 2, "Si to 2 Co and 2 Si": 2, "Si to 1 Si": 2, "Si to 2 Co and 3 Si": 1}, "contacts_of_bonding_length_between_copies": {"Si–Si": 22}}, "known_errors": ["Against 9 binding energies of H, O and small molecules on Ru, Rh and Ir, derived from measurements, the mean absolute error was 0.33 eV (29% of the mean size) in rev-vdW-DF2, 0.49 (43%) in r²SCAN+rVV10, 0.33 (29%) in optB88-vdW and 0.29 (25%) in RPBE. In rev-vdW-DF2, all of them were too strong. RPBE's error is mostly that of NH₃ and two alkanes, which it binds too weakly or not at all. In rev-vdW-DF2, 7 differences between them of over 0.2 eV (0.61 on average) were 25% off, and 100% had the right sign. So rev-vdW-DF2 missed our pass mark (0.2 eV and 25%, with differences under 50% off and 85% right in sign). Trends between faces are barely tested. No measured case had a halogen, a precursor or a large ligand, or was on Mo or a compound.", "That check is of clean faces. Among spectators only two values were checked, water's binding among O on Ru and CO's barrier to burning among O on Rh (with 0.44 of a layer, against the measured 0.5), and the mean absolute error was 0.18 eV (20% of the mean size) in rev-vdW-DF2, 0.33 (37%) in r²SCAN+rVV10, 0.18 (21%) in optB88-vdW and 0.27 (30%) in RPBE. These are too few for a pass.", "A lower arrangement may exist. A fragment that is no step's reactant has seldom had such a start.", "Of 161 random states and tops on covered faces, a search twice as long from another seed found one lower by over 0.1 eV for 29 (18%), by 1.12 eV at most, and only a higher one for 25. It found one for 1 of the 2 that had none.", "In 14 random cases with no spin in the narrower cells, VASP's r²SCAN+rVV10 gave the saddles' heights over their two ends within 0.008 eV of this program's on average (1.0% of their mean size), and 0.04 eV at worst."], "search": "The learned potential PET-MAD relaxed 112 starts, and then 64 changes to the lowest. Another learned potential relaxed the lowest again, with more starts. DFT relaxed 5 of the proposed structures.", "reaction": "2 HI(g) + SiH4(g) → SiHI2* + 2.5 H2(g)", "its_energy_eV": {"covered": {"rev-vdW-DF2": -2.49, "r²SCAN+rVV10": -2.56, "optB88-vdW": -2.63, "RPBE": -1.76, "range": "0.87 eV, 37% of their mean size (0.14 eV without RPBE)", "signs": "agree"}, "clean": {"rev-vdW-DF2": -3.84, "r²SCAN+rVV10": -4.13, "optB88-vdW": -3.66, "RPBE": -2.48}}, "rise_from_the_clean_face_eV": {"rev-vdW-DF2": 1.35, "r²SCAN+rVV10": 1.57, "optB88-vdW": 1.03, "RPBE": 0.72, "range": "0.85 eV, 73% of their mean size (0.54 eV without RPBE)", "signs": "agree"}, "in_rev-vdW-DF2": {"bonded": "Si to 1 Si", "bonded_on_the_clean_face": "I to 1 Co and 1 Si; Si to 2 Co and 3 Si; H to 1 Co; I to 1 Co", "bonds_to_the_slab_Å": {"Si2–Si(l)": [2.34]}, "own_bonds_Å": {"I1–Si2": 2.49, "Si2–H3": 1.49, "Si2–I4": 2.48}, "bader_charge_e": -0.18, "bader_charges_e": {"I1": -0.48, "Si2": 1.41, "H3": -0.61, "I4": -0.49}, "work_function_eV": {"the_layer_alone": 4.54, "with_it": 4.74}, "wavenumbers_cm-1": "10 16 18 46 55 92 259 339 358 643 674 2134", "structure_Å": "I1 0.00 0.00 5.43; Si2 -2.09 -1.29 5.02; H3 -3.12 -0.72 5.94; I4 -1.77 -3.66 5.66; Si(l) -2.41 -1.11 2.71"}, "run_times": ["a search for a fragment's layers with the learned potential PET-MAD (120 atoms): 4,148 s on 16 vCPUs (AMD EPYC).", "anneals by molecular dynamics, and relaxations with a learned potential, and not DFT (112 atoms): 157 s on one shared H100.", "relaxations with a learned potential, and not DFT, 2 runs (112 to 116 atoms): 2 to 10 s each on one shared H100.", "rev-vdW-DF2 relaxation of a slab in our DFT code, 10 runs (112 to 116 atoms): 84 to 441 s each on 16 vCPUs (AMD EPYC, Intel Xeon).", "rev-vdW-DF2 single point on a slab in our DFT code, with a search for lower electronic states, 4 runs (112 to 116 atoms): 28 to 1,478 s each on 16 vCPUs (AMD EPYC, Intel Xeon).", "a search for a fragment's poses with the learned potential PET-MAD (116 atoms): 678 s on 16 vCPUs (AMD EPYC).", "r²SCAN+rVV10 single point on a slab in our DFT code, with a search for lower electronic states, 2 runs (112 to 116 atoms): 271 to 583 s each on 16 vCPUs (Intel Xeon).", "optB88-vdW single point on a slab in our DFT code, with a search for lower electronic states, 2 runs (112 to 116 atoms): 52 to 175 s each on 16 vCPUs (AMD EPYC, Intel Xeon).", "RPBE single point on a slab in our DFT code, with a search for lower electronic states, 2 runs (112 to 116 atoms): 83 to 97 s each on 16 vCPUs (AMD EPYC, Intel Xeon).", "rev-vdW-DF2 force constants of an adsorbate by finite differences in our DFT code (116 atoms): 559 s on 16 vCPUs (Intel Xeon)."]}